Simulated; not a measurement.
{"formula": "InPSe3S", "space_group": "P1", "property": "band gap under pressure", "method": {"name": "r²SCAN+rVV10, from cells of slightly less and more volume with the shape and atoms relaxed, at 0 K", "program": "dft", "known_error": "In our tests of r²SCAN on nine mostly stiff crystals without moments, the gap's dE/d ln V was on average 1.0 eV from the measured one and its dE/dP 7 meV per GPa, though a soft crystal's error per GPa can be many times that."}, "notes": ["The remaining notes are on the crystal's structure and ground state.", "The gap in r²SCAN+rVV10 is typically 20 to 30% too narrow, by our tests."], "caution": "Some of these results are doubtful; see the notes after them.", "values": {"gap_slope_with_pressure_meV_per_GPa": -82.9, "gap_slope_with_log_volume_eV": 1.97, "least_direct_gap_slope_with_log_volume_eV": 0.45, "hydrostatic_bulk_modulus_GPa": 23.8}, "structure": {"cell": {"a": 5.828, "b": 5.89, "c": 6.224, "alpha": 118.25, "beta": 117.39, "gamma": 89.58}, "sites": [["In", "1a", 0, 0, 0], ["P", "1a", 0.7572, 0.2538, 0.4947], ["Se", "1a", 0.1302, 0.1786, 0.7487], ["Se", "1a", 0.4392, 0.8795, 0.2517], ["Se", "1a", 0.622, 0.5721, 0.7438], ["S", "1a", 0.8335, 0.3656, 0.2634]], "relaxed_in": "r²SCAN+rVV10", "starting_structure": "a calculated one from the Open Quantum Materials Database"}, "ground_state": {"method": "r²SCAN+rVV10", "program": "dft", "energy_above_hull_meV_per_atom": 23, "band_gap_eV": 1.94, "magnetic_order": "none"}, "notes_on_the_results": {"notes": ["With 2% less and more volume (steps of 0.02 in ln V), and the shape and atoms relaxed, the pressure changes by +0.51 and −0.45 GPa, which is a bulk modulus of 23.8 GPa. Each 1% of volume changes a by 0.41%, b by 0.50% and c by 0.22%, and the angles too.", "The r²SCAN+rVV10 gap changes by −38 meV when squeezed and by +41 meV when stretched, so dE/d ln V is 1.97 eV and dE/dP is −82.9 meV per GPa.", "The least direct gap changes by −8 meV when squeezed and by +10 meV when stretched, so its dE/d ln V is 0.45 eV and its dE/dP is −19.1 meV per GPa.", "A slope of under 1 eV in the volume is within the method's error, so even its sign is unsure."]}, "run_times": {"this_property": ["r²SCAN+rVV10 relaxation in a fixed cell, 9 runs (6 atoms, 294 k-points): from 22 s (3 steps) to 43 s (5 steps) on 16 vCPUs (AMD EPYC), summing to 5.0 min.", "r²SCAN+rVV10 single point with band energies, 2 runs (6 atoms, 4×4×4 k-mesh, bands at 120 k-points): 24 to 28 s each on 4 vCPUs (AMD EPYC).", "r²SCAN+rVV10 single point with band energies (6 atoms, 4×4×4 k-mesh, bands at 120 k-points): 9 s on 16 vCPUs (AMD EPYC).", "Together these used 86 vCPU-minutes."]}}